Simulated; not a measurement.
{"material": "amorphous C₇₈Si₁₂N₁₀ at 2.851 g/cm³", "family": "covalent amorphous films", "design": {"base": "C", "second": "Si", "second_percent": 12, "third": "N", "third_percent": 10, "fourth": null, "fourth_percent": 0, "packing": 88}, "nominal_atomic_percent": {"C": 78.0, "N": 10.0, "Si": 12.0}, "method": "One cell of this glass, which learned potentials quenched from the melt and DFT then relaxed. One cell's values scatter about the glass's. Springs hindered gas molecules from forming while it was hot, and where there is Si they also hinder any O from bonding to C or H. The density is an input. So fast a quench leaves far more dangling bonds than a real film has, and the composition may really crystallise or unmix. VASP then calculated the cells in r²SCAN+rVV10 at one k-point, without spin. A learned potential proposes how the ions follow a strain or a field, and directions in which it slides are pinned. That can leave one cell's modulus a fifth too high. The moduli are Voigt's averages, an upper bound. Neighbours are counted within 0.4 Å of the sum of their covalent radii but not across four-membered rings, and their means are over the atoms other than hydrogen. The mean bond length averages each kind of bond's median, and leaves out bonds to hydrogen. The formation energy is from the elements' crystals and molecules, with no correction. The electrons' responses are plain r²SCAN's. The spectrum is of independent electrons on a finer mesh, with the empty bands raised by HSE06's shift. The index is at 633 nm, from ε∞ in a finite field, with that spectrum's dispersion.", "check_against_measurements": {"summary": "Against measurements on deposited films, at their measured densities, this method's mean error, and its root-mean-square error in a change, were: Young's modulus 15% high and 31% (9 cases, and 4 with no value); index 31% high and 76% (10 cases, and 7 with no value); dielectric constant κ 4% low and 23% (13 cases, and 1 with no value). Over amorphous materials of all sorts, they were 1% high and 2% for 50 bond lengths, and 1% high and 13% for 53 coordination numbers. The index did no better than predicting no change. No formation energy or thermal conductivity was compared.", "properties": {"Young's modulus": {"bar": "missed, with an error in a change of 31%, against a bar of 22% and 143% for predicting no change", "least_change_taken_as_resolved": "37%"}, "dielectric constant κ": {"bar": "missed, with an error in a change of 23%, against a bar of 15% and 40% for predicting no change", "least_change_taken_as_resolved": "27%"}, "mean bond length": {"bar": "missed, with an error in a change of 2.7% among films, against a bar of 2% and 22% for predicting no change", "least_change_taken_as_resolved": "4%"}, "mean coordination number": {"bar": "missed, with an error in a change of 13% (15% among films), against a bar of 10% and 69% for predicting no change", "least_change_taken_as_resolved": "17%"}}, "failed": {"refractive index": "an error in a change of 76%, against a bar of 3.5% and 18% for predicting no change"}}, "caution": "Some of these results are doubtful; see the notes after them.", "atoms_in_the_cell": {"C": 78, "N": 10, "Si": 12}, "density_g_per_cm3": 2.851, "youngs_modulus_gpa": 377.921, "mean_coordination": 3.54, "mean_bond_length_angstrom": 1.594, "formation_energy_ev_per_atom": 0.375, "pressure_gpa": 3.997, "bulk_modulus_gpa": 226.636, "shear_modulus_gpa": 154.622, "failures": [], "structure_from_the_learned_potential": {"cubic_cell_side_angstrom": 9.373, "positions_angstrom": {"C": [[9.339, 9.045, 6.422], [8.289, 2.707, 3.071], [5.766, 3.345, 1.803], [4.103, 2.198, 6.304], [7.934, 3.886, 8.487], [4.214, 8.029, 5.284], [0.44, 4.929, 7.564], [7.817, 7.373, 6.74], [4.089, 4.528, 6.218], [8.966, 1.583, 3.628], [8.763, 3.284, 6.042], [8.41, 4.614, 1.536], [1.574, 4.141, 5.653], [8.805, 4.018, 7.242], [5.716, 4.981, 4.082], [5.149, 7.912, 1.125], [4.223, 6.735, 4.84], [1.428, 5.1, 6.643], [8.677, 6.963, 5.702], [5.643, 1.328, 3.096], [5.082, 4.397, 8.646], [1.535, 0.722, 1.128], [6.321, 3.283, 6.476], [7.194, 1.26, 5.252], [3.861, 4.672, 7.755], [7.457, 6.776, 2.733], [5.919, 2.822, 3.253], [4.993, 3.618, 4.224], [5.013, 3.431, 5.802], [4.016, 7.097, 8.524], [6.005, 4.765, 1.506], [7.163, 4.738, 3.765], [8.168, 8.746, 7.135], [0.308, 5.332, 8.938], [5.055, 2.815, 8.834], [2.526, 0.756, 2.386], [6.01, 2.13, 7.602], [8.098, 7.915, 2.033], [7.254, 1.554, 8.175], [0.265, 0.082, 1.38], [2.464, 6.155, 6.624], [5.134, 1.186, 6.805], [3.582, 1.775, 4.95], [5.088, 1.026, 1.583], [5.821, 0.782, 5.53], [6.14, 8.502, 3.798], [5.269, 2.412, 0.913], [0.85, 2.089, 4.288], [3.822, 0.294, 1.848], [7.911, 2.465, 8.897], [8.334, 3.148, 1.802], [5.357, 6.282, 4.109], [2.916, 4.276, 5.139], [7.425, 0.089, 8.12], [7.864, 0.804, 4.158], [7.218, 5.3, 2.262], [6.041, 9.08, 0.916], [4.815, 1.006, 4.351], [3.491, 3.267, 4.164], [8.57, 4.757, 0.087], [5.378, 5.314, 0.419], [3.39, 6.046, 7.823], [6.337, 7.332, 8.583], [8.473, 0.759, 1.24], [3.447, 5.677, 5.496], [0.594, 3.195, 5.314], [3.928, 8.301, 1.641], [6.297, 7.205, 3.535], [7.353, 9.233, 1.775], [6.544, 8.716, 8.876], [8.645, 2.162, 0.75], [7.279, 3.281, 3.946], [7.426, 2.757, 5.52], [6.873, 6.63, 7.509], [6.85, 0.261, 3.173], [5.239, 6.813, 0.082], [5.197, 8.968, 4.754], [0.055, 8.161, 1.92]], "N": [[2.815, 7.438, 1.683], [0.9, 6.043, 3.414], [1.493, 8.121, 8.366], [1.119, 0.437, 6.595], [1.868, 2.307, 8.452], [0.316, 7.938, 5.648], [3.282, 8.63, 6.126], [2.076, 9.14, 3.557], [1.69, 3.572, 1.786], [1.227, 5.844, 0.446]], "Si": [[8.583, 6.046, 4.146], [1.512, 7.654, 2.848], [4.08, 9.139, 7.703], [1.98, 0.746, 5.023], [1.794, 7.883, 6.667], [6.599, 4.752, 7.582], [1.995, 0.464, 8.541], [2.218, 2.55, 3.051], [3.349, 2.877, 7.916], [0.848, 5.072, 1.971], [1.145, 2.437, 0.602], [2.31, 7.088, 0.075]]}}, "structure_relaxed_by_dft": {"cubic_cell_side_angstrom": 9.373, "positions_angstrom": {"C": [[9.345, 9.076, 6.451], [8.311, 2.695, 3.075], [5.767, 3.332, 1.805], [4.111, 2.191, 6.292], [7.947, 3.896, 8.477], [4.21, 8.032, 5.258], [0.458, 4.914, 7.582], [7.808, 7.395, 6.748], [4.092, 4.529, 6.223], [8.969, 1.568, 3.664], [8.763, 3.273, 6.051], [8.418, 4.625, 1.538], [1.577, 4.136, 5.665], [8.82, 4.001, 7.255], [5.728, 4.976, 4.091], [5.16, 7.868, 1.184], [4.224, 6.737, 4.836], [1.432, 5.098, 6.651], [8.663, 7.001, 5.696], [5.659, 1.324, 3.08], [5.087, 4.385, 8.647], [1.538, 0.736, 1.113], [6.327, 3.274, 6.479], [7.21, 1.235, 5.27], [3.879, 4.659, 7.76], [7.463, 6.772, 2.722], [5.926, 2.816, 3.26], [5.003, 3.619, 4.235], [5.018, 3.427, 5.8], [4.002, 7.068, 8.536], [6.004, 4.758, 1.504], [7.178, 4.727, 3.755], [8.177, 8.753, 7.18], [0.308, 5.337, 8.939], [5.052, 2.801, 8.831], [2.508, 0.741, 2.378], [6.011, 2.138, 7.608], [8.092, 7.911, 2.004], [7.262, 1.558, 8.187], [0.253, 0.095, 1.37], [2.462, 6.147, 6.616], [5.147, 1.19, 6.795], [3.599, 1.786, 4.93], [5.111, 1.01, 1.599], [5.831, 0.771, 5.522], [6.158, 8.505, 3.801], [5.287, 2.397, 0.916], [0.856, 2.106, 4.305], [3.813, 0.279, 1.853], [7.911, 2.48, 8.903], [8.374, 3.158, 1.824], [5.363, 6.275, 4.105], [2.922, 4.281, 5.144], [7.412, 0.097, 8.151], [7.914, 0.765, 4.184], [7.23, 5.284, 2.263], [6.027, 9.09, 0.94], [4.824, 1.007, 4.331], [3.503, 3.284, 4.166], [8.558, 4.777, 0.082], [5.382, 5.304, 0.418], [3.412, 6.024, 7.808], [6.283, 7.345, 8.555], [8.456, 0.761, 1.214], [3.448, 5.687, 5.499], [0.595, 3.194, 5.317], [3.931, 8.294, 1.661], [6.296, 7.21, 3.517], [7.344, 9.237, 1.762], [6.473, 8.733, 8.865], [8.648, 2.178, 0.747], [7.273, 3.26, 3.941], [7.431, 2.742, 5.53], [6.837, 6.645, 7.484], [6.869, 0.261, 3.177], [5.23, 6.791, 0.094], [5.191, 8.977, 4.745], [0.053, 8.152, 1.897]], "N": [[2.813, 7.429, 1.699], [0.893, 6.037, 3.413], [1.505, 8.138, 8.36], [1.136, 0.469, 6.621], [1.843, 2.325, 8.429], [0.309, 7.977, 5.648], [3.288, 8.63, 6.129], [2.031, 9.154, 3.543], [1.73, 3.577, 1.763], [1.238, 5.855, 0.447]], "Si": [[8.569, 6.048, 4.143], [1.503, 7.637, 2.851], [4.086, 9.163, 7.689], [1.978, 0.77, 5.019], [1.783, 7.868, 6.655], [6.597, 4.762, 7.58], [1.961, 0.487, 8.493], [2.229, 2.558, 3.051], [3.347, 2.856, 7.924], [0.858, 5.061, 1.966], [1.149, 2.454, 0.589], [2.274, 7.122, 0.107]]}}, "notes_on_the_results": {"known_limit": "A later test found that the cells of amorphous C₇₈Si₁₂N₁₀ at 2.851 g/cm³ (a packing of 88) have partly unmixed. On average, C is 95% of the atoms in a cell's richer half and 59% in the other, where a random mix would give about 85% and 71%. The means over the cells may therefore depend on their size, and needn't be a uniform film's. "}, "run_times": ["melt and quenches on learned NEPs in LAMMPS, and an anneal on PET-MAD-S 1.6, 6 runs (100 atoms): 4,697 to 6,124 s each on 4 vCPUs (AMD EPYC, Intel Xeon).", "r²SCAN+rVV10 relaxation in VASP, 6 runs (100 atoms): 259 to 1,352 s each on 16 vCPUs (AMD EPYC, Intel Xeon).", "r²SCAN response to a field in VASP, with no result, 2 runs: 35 to 40 s each on 16 vCPUs (AMD EPYC, Intel Xeon).", "r²SCAN+rVV10 elastic constants in VASP, 5 runs (100 atoms): 455 to 876 s each on 16 vCPUs (AMD EPYC, Intel Xeon).", "HSE06 levels in VASP, 4 runs (100 atoms): 43 to 57 s each on 16 vCPUs (AMD EPYC, Intel Xeon).", "r²SCAN optical spectrum in VASP, 4 runs (100 atoms): 197 to 419 s each on 16 vCPUs (AMD EPYC).", "r²SCAN response to a field in VASP, 2 runs (100 atoms): 794 to 2,235 s each on 16 vCPUs (AMD EPYC).", "r²SCAN+rVV10 force constants in VASP (100 atoms): 532 s on 16 vCPUs (AMD EPYC).", "r²SCAN+rVV10 force constants in VASP, with no result: 384 s on 16 vCPUs (AMD EPYC).", "r²SCAN+rVV10 elastic constants in VASP, with no result: 361 s on 16 vCPUs (AMD EPYC)."]}